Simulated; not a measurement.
{"property": "capture of carriers at a defect's level", "host": "zinc-blende GaP", "formula": "GaP", "space_group": "F-43m", "defect": "an interstitial H", "symbol": "H_i", "level": "(0/-1)", "method": "Every value is calculated by DFT, and not measured, in our plane-wave PAW DFT code. Each is under its method's name: the screened hybrid HSE06; DD-r²SCAN, which is r²SCAN with a share of 1/ε∞ = 0.107 of unscreened exact exchange; the middle-range hybrid HISS; or plain r²SCAN, whose gap is too narrow. The cell has 216 sites, on r²SCAN's lattice, with one mean-value k-point and smooth cutoffs centred on 480 eV (HSE06 and HISS) and 510 eV (DD-r²SCAN and r²SCAN). Each charge's start came from a search of many sites, shapes and spins in r²SCAN and HSE06, on an earlier build. HSE06 relaxed those starts. To find two states that a downhill path joins, one charge's structure is then given the other charge and relaxed. Each method relaxed both states at those spins, and followed each along the line through the minima, with closed shells kept unpolarised. Lower electronic states were searched for at both minima's structures, and not at the other points. The points take a looser SCF tolerance than the default, which moved a test's energy by under 0.2 meV. Where the carrier leaves its orbital on the defect, the difference of the two curves is extended as a straight line. Levels have Kumagai and Oba's correction (Phys. Rev. B 89, 195205), and count from that method's own band edges. The ions beyond the cell are added, as a second vibration that a point charge displaces, to the relaxation energies, Huang–Rhys factors, light, barriers and cross-sections. Cross-sections follow Alkauskas, Yan and Van de Walle (Phys. Rev. B 90, 075202), on each method's anharmonic curves. All take HSE06's electron–phonon coupling with the bands within 26 meV of the edge, uncorrected for the cell's charge, and a point charge's Sommerfeld factor at HSE06's harmonic mean mass. That analysis is by our own code. There is no spin–orbit coupling, dispersion term, vibrational entropy or narrowing of the gap by vibrations.", "lab_check": {"result": "This kind missed most of the marks that were set before it was compared with measurements. Only its levels passed. The figures are HSE06's, mostly for Si, Ge and GaN, and no gate oxide or silicon nitride was checked.", "levels": "Passed in HSE06 and DD-r²SCAN, and missed in the other two. 55 of 57 were found, and missed by 0.13 eV on average (10% of the gap), and by up to 0.67. DD-r²SCAN's missed by 0.13, HISS's by 0.18 and r²SCAN's by 0.28. Differences within a host missed by 0.14 eV, which is 90% of their mean size, though those over 0.2 eV had the right sign in 93% of pairs. The only three in oxides (Ga₂O₃ and ZnO) were all about 0.4 eV too shallow (34 to 71% of their depth). HSE06's gaps of GaN and AlN are 8% too narrow, and the other hybrids' 5 to 16% too wide. Oxides' gaps may be further off.", "relaxation_energies": "Missed. 20 were too large by 0.17 eV on average (53% of the measured mean), as an offset and not a factor, and the other hybrids' were larger still. In GaN about 0.07 eV of that comes from how the measured ones are defined. Changes within a host were good to 28%, and those over 0.1 eV had the right sign in 96% of pairs. Ten phonon energies were 37% too low, largely as they leave out the ions beyond the cell.", "light": "Missed. All 16 energies were too low, by 0.45 eV on average (17%; DD-r²SCAN's missed by 12% and HISS's by 11%) and by up to 1.3 in ZnO, though changes over 0.2 eV within a host all had the right sign. Ten widths in GaN were within 11% on average, but their order was unreliable.", "cross_sections": "Missed badly. 30 of 44 got a value. The 16 that release under three times their relaxation energy were off by a median factor of 10, and by up to 10⁵. The other 14 were off by a median factor of about 6,000, and by up to 10¹⁰ or more, nearly all too low, as were all 7 at attractive centres.", "barriers": "Missed. The cross-sections' own had a value for only 11, which missed by 0.02 eV on average, or as much as their size. Of the 16 classical barriers on the curves, 8 were under 0.1 eV, and the rest were 0.12 to 2.3 eV. So a high barrier or a small cross-section here doesn't show that the real capture is slow."}, "known_error": "A random sample, of 69 levels of 25 defects, was repeated in HSE06 in a cell about twice as large, at one k-point. In gaps over 2 eV the levels moved by 0.3% of the gap on average, the relaxation energies by 1.5% of their mean and the barriers by 5% of theirs. In narrower gaps those were 1.3%, 7% and 27%, the last mostly in a few cases. Cross-sections typically moved under twofold, but at worst by over 10⁵ (in Ge). By the later, fuller set of those repeats, about one in nine distances between the minima, and one in seven Huang–Rhys factors, moved by 10% or more. Searching 26 crossings in all coordinates changed their barriers by about 20% of their mean, and lowered 5 by over 0.1 eV. In a small cell, VASP's HSE06 repeated 172 sums of the two relaxation energies to 0.3% of their mean in the wider gaps, and to 0.5% in the narrower. In one more it ended in another electronic state, and was 55% higher. A barrier that rests on an extended curve is rough. Searching 61 defects again, with three times the random moves, found a lower state at 7 of their 183 stable charges (4%).", "definitions": "Q is the mass-weighted distance along the straight line from the higher charge's minimum (x = 0) to the lower's (x = 1). A charge's relaxation energy is its energy at the other's structure above its own minimum. Its phonon energy is from the cell's curvature along Q about that minimum, and its Huang–Rhys factor counts the phonons in its relaxation. A barrier on the curves is the least classical energy at which the two states meet, with the carrier at its band's edge. Tunnelling or a crossing off the line can make a real activation energy far lower, and a repulsive centre's field adds to it. Marcus's is (released − λ)²/4λ, for the mean relaxation energy λ, where the two are within twofold. A capture is inverted if it releases more than the final charge's relaxation energy. Light's energies are vertical ones, between the level and that band's edge. They're given where they lie in the gap and both charges keep the carrier on the defect, and don't show that it glows. A width is at half height, for a Gaussian. It takes one vibration along the line for all those in the cell, and so is narrower than they would give wherever soft and stiff ones both take part. A cross-section is for direct capture by many phonons alone, into one final structure, and is the coefficient over √(3kT/m), with the density-of-states mass. It leaves out capture through excited or hydrogen-like states, other vibrations, Auger capture and light, so a real one can be far larger. The carrier is taken to be in its band, though many oxides trap holes by themselves. A host's atom between the sites, with an empty site beside it, has sometimes just swung aside by about 1 Å, with its bonds whole. A small v is a vacancy.", "notes_with_values_in_HSE06_unless_they_name_another_method": ["Some of these results are doubtful; see the notes after them."], "band_gap_eV": {"HSE06": 2.26, "DD-r²SCAN": 2.35, "HISS": 2.54, "r²SCAN": 1.85}, "level_above_valence_band_eV": {"HSE06": 0.73, "DD-r²SCAN": 0.77, "HISS": 0.96, "r²SCAN": 0.48}, "distance_between_the_minima_u½Å": {"HSE06": 4.6, "DD-r²SCAN": 4.74, "HISS": 4.83, "r²SCAN": 4.63}, "longest_move_of_an_atom_Å": {"HSE06": 0.49, "DD-r²SCAN": 0.51, "HISS": 0.53, "r²SCAN": 0.49}, "part_of_each_relaxation_energy_from_ions_beyond_the_cell_eV": 0.02, "states": [{"charge": 0, "net_spin_μB": 1, "structure_in_HSE06": "One H lies between the sites, with 4 Ga at 2.35 Å and 6 P at 2.74 Å.", "relaxation_energy_eV": {"HSE06": 0.52, "DD-r²SCAN": 0.53, "HISS": 0.66, "r²SCAN": 0.43}, "phonon_energy_meV": {"HSE06": 17, "DD-r²SCAN": 17, "HISS": 19, "r²SCAN": 16}, "Huang_Rhys_factor": {"HSE06": 30.0, "DD-r²SCAN": 30.0, "HISS": 34.0, "r²SCAN": 25.0}}, {"charge": -1, "net_spin_μB": 0, "structure_in_HSE06": "One H lies between the sites, with 1 Ga at 1.74 Å.", "relaxation_energy_eV": {"HSE06": 0.42, "DD-r²SCAN": 0.46, "HISS": 0.49, "r²SCAN": 0.42}, "phonon_energy_meV": {"HSE06": 20, "DD-r²SCAN": 22, "HISS": 22, "r²SCAN": 22}, "Huang_Rhys_factor": {"HSE06": 20.0, "DD-r²SCAN": 20.0, "HISS": 21.0, "r²SCAN": 18.0}}], "electron_capture": {"reaction": "H_i(0) + e⁻ → H_i(-1)", "centre": "neutral", "energy_released_eV": {"HSE06": 1.53, "DD-r²SCAN": 1.58, "HISS": 1.59, "r²SCAN": 1.37}, "barrier_on_the_curves_eV": {"HSE06": "not found, as the level stops moving", "DD-r²SCAN": "not found, as the level stops moving", "HISS": "not found, as the level stops moving", "r²SCAN": "not found, as the level stops moving"}, "Marcus's_barrier_eV": {"HSE06": 0.6, "DD-r²SCAN": 0.6, "HISS": 0.44, "r²SCAN": 0.52}, "emitted_light_eV": {"HSE06": 1.11, "DD-r²SCAN": 1.12, "HISS": 1.09, "r²SCAN": 0.95}, "its_width_at_0_K_eV": {"HSE06": 0.14, "DD-r²SCAN": 0.14, "HISS": 0.14, "r²SCAN": 0.13}, "absorbed_light_that_frees_the_carrier_eV": {"HSE06": 2.05, "DD-r²SCAN": 2.11, "HISS": 2.25, "r²SCAN": 1.8}, "no_cross_section": "The curves give none."}, "hole_capture": {"reaction": "H_i(-1) + h⁺ → H_i(0)", "centre": "attractive", "energy_released_eV": {"HSE06": 0.73, "DD-r²SCAN": 0.77, "HISS": 0.96, "r²SCAN": 0.48}, "barrier_rests_on_an_extended_curve_in": "HSE06, DD-r²SCAN, HISS and r²SCAN", "barrier_on_the_curves_eV": {"HSE06": 0.06, "r²SCAN": 0.0}, "Marcus's_barrier_eV": {"HSE06": 0.03, "DD-r²SCAN": 0.04, "HISS": 0.06, "r²SCAN": 0.0}, "emitted_light_eV": {"HSE06": 0.21, "DD-r²SCAN": 0.25, "HISS": 0.3}, "its_width_at_0_K_eV": {"HSE06": 0.16, "DD-r²SCAN": 0.15, "HISS": 0.17}, "absorbed_light_that_frees_the_carrier_eV": {"HSE06": 1.15, "DD-r²SCAN": 1.23, "HISS": 1.45, "r²SCAN": 0.9}, "doubts_on_the_cross_section": "A value over 6.4e-14 cm² passes what s-wave scattering allows at 300 K, so it only shows that the capture is very fast.", "direct_multiphonon_cross_section_at_300_K_cm²": {"HSE06": 1.1e-14, "DD-r²SCAN": 3.4e-15, "HISS": 2e-15, "r²SCAN": 6.7e-14}, "its_range_among_the_hybrids_in_decades": 0.7, "in_HSE06": {"coupling_eV_per_u½Å": 0.0065, "coupling_taken_at": "H_i(0)", "Sommerfeld_factor_at_300_K": 6.8, "coefficient_at_300_K_cm³_per_s": 1.6e-07, "cross_section_cm²": {"150 K": 1.1e-14, "450 K": 1.1e-14}, "its_activation_energy_near_300_K_eV": 0.0}}, "agreement_between_methods": {"the_level_lies": {"in the gap's lower half": "HSE06, DD-r²SCAN, HISS and r²SCAN"}, "the_electron's_capture_is": {"inverted": "HSE06, DD-r²SCAN, HISS and r²SCAN"}, "the_hole's_capture_is": {"inverted": "HSE06, DD-r²SCAN, HISS and r²SCAN"}, "range_of_λ_among_the_hybrids_as_percent_of_its_mean": 20}, "atoms_in_HSE06": {"orbital_that_takes_the_carrier": "By Löwdin's projections at x = 0.4 and one k-point, which can make like atoms differ, it has 42% on H1 (mostly s), and 4% on the half of the atoms that is furthest from the defect.", "bonds_and_near_distances_that_change_most_Å_from_0_to_-1": ["Ga4–H1 2.353 → 1.738", "P10–Ga4 2.371 → 2.684", "Ga3–P9 2.371 → 2.399", "P7–Ga1 2.371 → 2.399", "P8–Ga2 2.371 → 2.399", "P4–Ga5 2.359 → 2.335"], "columns": "atom | place at x = 0, in Å from the defect's middle | move to x = 1, in Å | moments at x = 0 and 1, in μB | Bader charges likewise", "nearest_atoms": ["H1 | 0.00 0.00 0.00 | -0.07 0.07 -0.07 | 0.41 0.00 | -0.12 -0.51", "Ga1 | -1.36 -1.35 1.35 | 0.00 0.03 -0.03 | 0.03 0.00 | 0.97 1.00", "Ga2 | 1.35 1.36 1.35 | -0.03 0.00 -0.03 | 0.03 0.00 | 0.97 1.00", "Ga3 | 1.35 -1.35 -1.36 | -0.03 0.03 0.00 | 0.03 0.00 | 0.97 1.00", "Ga4 | -1.36 1.36 -1.36 | 0.28 -0.28 0.28 | 0.03 0.00 | 0.97 1.05", "P1 | 0.00 -2.74 0.00 | -0.01 0.00 -0.01 | 0.04 0.00 | -0.95 -0.95", "P2 | 0.00 0.00 2.74 | -0.01 0.01 0.00 | 0.04 0.00 | -0.95 -0.95", "P3 | 2.74 0.00 0.00 | 0.00 0.01 -0.01 | 0.04 0.00 | -0.95 -0.95", "P4 | -2.74 0.00 0.00 | -0.09 -0.03 0.03 | 0.04 0.00 | -0.95 -0.96", "P5 | 0.00 0.00 -2.74 | 0.03 -0.03 -0.09 | 0.04 0.00 | -0.95 -0.96", "P6 | 0.00 2.74 0.00 | 0.03 0.09 0.03 | 0.04 0.00 | -0.95 -0.96", "Ga5 | -4.10 -1.36 -1.37 | -0.03 0.00 -0.01 | 0.01 0.00 | 0.97 0.97", "P7 | -2.73 -2.72 2.72 | 0.01 0.00 0.00 | 0.01 0.00 | -0.97 -0.98", "P8 | 2.72 2.73 2.72 | 0.00 -0.01 0.00 | 0.01 0.00 | -0.97 -0.98", "P9 | 2.72 -2.72 -2.73 | 0.00 0.00 0.01 | 0.01 0.00 | -0.97 -0.98", "P10 | -2.73 2.73 -2.73 | 0.10 -0.10 0.10 | 0.01 0.00 | -0.97 -0.95"]}, "curves_in_HSE06": {"columns": "x | Q in u½Å | the cell's energy in eV above its own minimum, of H_i(0) | of H_i(-1). Brackets mark a point that the curve leaves out, as one charge's electrons are changing their state there or before it, and a dash one that wasn't obtained.", "points": ["-1.49 | -6.85 | 2.642 | 3.478", "-1.16 | -5.32 | 1.436 | 2.222", "-0.81 | -3.75 | 0.639 | 1.358", "-0.47 | -2.15 | 0.187 | 0.808", "0.00 | 0.00 | 0.000 | 0.398", "0.20 | 0.92 | 0.027 | 0.285", "0.40 | 1.84 | 0.099 | 0.189", "0.60 | 2.76 | 0.205 | 0.103", "0.80 | 3.68 | 0.338 | 0.032", "1.00 | 4.60 | 0.497 | 0.000", "1.45 | 6.66 | (1.041) | 0.349", "1.56 | 7.17 | – | 0.627", "1.75 | 8.07 | – | 1.467", "1.92 | 8.82 | – | 2.687"]}, "host_crystal": {"primitive_cell_Å": ["2.7260 -2.7260 0.0000", "-2.7260 0.0000 -2.7260", "2.7260 2.7260 0.0000"], "supercell_matrix": [[-3, -6, -3], [-3, 0, 3], [-3, 0, -3]], "nearest_image_Å": 16.4, "means_over_directions_in_r²SCAN": {"optical_permittivity": 9.38, "static_permittivity": 11.4, "mean_longitudinal_optical_phonon_meV": 49}, "masses_of_one_band_and_valley_in_HSE06": {"electron": {"density_of_states": 0.38, "harmonic_mean": 0.3}, "hole": {"density_of_states": 0.66, "harmonic_mean": 0.23}}}, "notes_on_the_results": {"notes_with_values_in_HSE06_unless_they_name_another_method": ["This H_i(0) lies 0.22 eV above the lowest that was found at that charge, and so is metastable. The level between the two charges' lowest states is at 0.95 eV from the valence band's edge.", "H_i(0) is never the lowest charge (a negative U), by at least 0.34 eV: +1 and -1 are equal at 1.29 eV from the valence band's edge.", "In HSE06, DD-r²SCAN, HISS and r²SCAN the level stops moving along the line before it reaches the conduction band. An excited state, which an extended curve may follow, or other motions could still take it there, so this doesn't show that electrons are captured slowly.", "In r²SCAN the curves leave out one or more points at or between the minima, from where the energy or slope breaks from their trend, so barriers beyond that are less sure.", "In this host bonds that should be equal can come out slightly unequal. "]}, "run_times": ["HSE06 relaxation and search for lower electronic states in our DFT code, 4 runs (217 atoms): 38 to 50 s each on one H100.", "HSE06 in our DFT code: both charges' relaxations, the points of both curves, and the searches for lower electronic states (217 atoms): 376 s on one H100.", "HSE06 relaxation of the perfect supercell, and band edges in the primitive cell, in our DFT code (216 atoms): 14 s on one H100.", "HSE06 electron–phonon couplings with the band edges in our DFT code (217 atoms): 681 s on one H100.", "DD-r²SCAN in our DFT code: both charges' relaxations, the points of both curves, and the searches for lower electronic states (217 atoms): 415 s on one H100.", "DD-r²SCAN relaxation of the perfect supercell, and band edges in the primitive cell, in our DFT code (216 atoms): 16 s on one H100.", "HISS in our DFT code: both charges' relaxations, the points of both curves, and the searches for lower electronic states (217 atoms): 440 s on one H100.", "HISS relaxation of the perfect supercell, and band edges in the primitive cell, in our DFT code (216 atoms): 29 s on one H100.", "r²SCAN in our DFT code: both charges' relaxations, the points of both curves, and the searches for lower electronic states (217 atoms): 4,512 s on 32 vCPUs (Intel Xeon).", "r²SCAN relaxation of the perfect supercell, and band edges in the primitive cell, in our DFT code (216 atoms): 79 s on 32 vCPUs (AMD EPYC 9755)."]}